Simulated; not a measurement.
{"formula": "Na3Np2PuSe6", "space_group": "C2/m", "property": "electric field gradients and quadrupole couplings", "method": {"name": "r²SCAN+rVV10", "program": "dft", "known_error": "In our tests on 74 crystals, none a known magnet or with a U, 83 quadrupole couplings lay typically 10% from the measured ones, but small ones can be far off, and in four salts with nearly degenerate d orbitals Fe's Mössbauer splittings were mostly 1.6 to 3 times too large."}, "notes": ["The gradients are for atoms at rest. Vzz is the tensor's principal value of largest size. A coupling is the size of eQVzz/h, for the isotope's tabulated quadrupole moment Q (Stone, IAEA, INDC(NDS)-0833, 2021). A site's number counts its element's sites in the structure's order.", "Spin–orbit coupling is left out, which can move the gradients at and beside Np and Pu. In our tests it moved some heavy elements' by next to nothing, and Bi's in Bi₂Se₃ by over half.", "The gradients are those of the magnetic state, whose order, uneven filling of the orbitals or slight distortion can give a site a gradient or an asymmetry that the structure's symmetry forbids. Where it makes a site's atoms differ, the largest is given. An NQR line leaves out the hyperfine field of that order, which would split it.", "The remaining notes are on the crystal's structure and ground state.", "A partly filled 5f shell has several states in r²SCAN, and a calculation can end in one that is up to 0.1 eV per atom above the lowest, with another gap and another ranking of the magnetic orders.", "The ground state's moments on neptunium and plutonium are the spins alone, without the orbital moments that spin–orbit coupling brings. The real moments on neptunium and plutonium, and their order, may be quite different, or they may vanish.", "r²SCAN puts the filled 5f levels of neptunium and plutonium too high and the empty ones too low, so the real gap may be much wider than r²SCAN's.", "r²SCAN+rVV10 can choose the wrong magnetic order, or give one to a crystal that really has none."], "caution": "Some of these results are doubtful; see the notes after them.", "structure": {"cell": {"a": 7.334, "b": 12.683, "c": 7.259, "beta": 109.71}, "sites": [["Na", "2a", 0, 0, 0], ["Na", "4g", 0, 0.333, 0], ["Np", "4h", 0, 0.1665, 0.5], ["Pu", "2d", 0, 0.5, 0.5], ["Se", "4i", 0.2462, 0, 0.7381], ["Se", "8j", 0.2453, 0.3336, 0.7375]], "relaxed_in": "r²SCAN+rVV10", "starting_structure": "a calculated one from the Alexandria database"}, "values": {"sites": {"Na1": {"Vzz_1e21_V_per_m2": -0.042, "asymmetry": 0.6, "Vzz_axis": "at 50° to its shortest bond (to Se)", "isotope": "23Na", "quadrupole_coupling_size_MHz": 0.105, "highest_NQR_line_MHz": 0.056}, "Na2": {"Vzz_1e21_V_per_m2": -0.047, "asymmetry": 0.28, "Vzz_axis": "at 53° to its shortest bond (to Se)", "isotope": "23Na", "quadrupole_coupling_size_MHz": 0.117, "highest_NQR_line_MHz": 0.059}, "Np": {"Vzz_1e21_V_per_m2": null}, "Pu": {"Vzz_1e21_V_per_m2": null}, "Se1": {"Vzz_1e21_V_per_m2": -1.2, "asymmetry": 0.88}, "Se2": {"Vzz_1e21_V_per_m2": -0.55, "asymmetry": 0.51}}}, "ground_state": {"method": "r²SCAN+rVV10", "program": "dft", "energy_above_hull_meV_per_atom": 0, "magnetic_order": "ferromagnetic", "kind_of_order_is_decided_in_this_method": false}, "notes_on_the_results": {"notes": ["In 10²¹ V/m², Vzz comes out as +9.72 (asymmetry 0.03) at Np and +5.16 (asymmetry 0.43) at Pu. That isn't given as a value, since the f shell may be partly filled, and this calculation can't be relied on for which of its orbitals are filled.", "Where the asymmetry is near 1, Vzz's sign and axis say little.", "The remaining notes are on the crystal's structure and ground state.", "The magnetic order is undecided, since the lowest states are too close to rank with confidence."]}, "run_times": {"this_property": ["r²SCAN+rVV10 single point with electric field gradients (12 atoms, 150 k-points, spin-polarised): 3.1 min on 16 vCPUs (AMD EPYC)."]}}